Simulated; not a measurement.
{"formula": "Hf2ON2", "space_group": "P1", "property": "band gap", "method": {"name": "HSE06, without phonons or spin–orbit coupling, but for the values that name the coupling", "program": "dft", "known_error": "In our tests on 150 semiconductors to which it gave 1 to 4 eV, HSE06 missed the measured gap by 0.3 eV on average, and was up to about 1 eV too narrow in ionic ones."}, "notes": ["HSE06's band edges were sought on its k-mesh, at points where the ground state's bands lie at or near their edges, and where its own levels pointed to a narrower gap. So a place that symmetry doesn't fix is usually taken from those bands, and is only rough.", "The change that spin–orbit coupling makes to the gap is from HSE06 made self-consistent with it.", "Coordinates of k are in the reciprocal axes of the conventional cell."], "structure": {"cell": {"a": 8.689, "b": 8.705, "c": 8.704, "alpha": 109.6, "beta": 109.45, "gamma": 109.24}, "sites": [["Hf", "1a", 0, 0, 0], ["Hf", "1a", 0.0036, 0.509, 0.5024], ["Hf", "1a", 0.0485, 0.2622, 0.7332], ["Hf", "1a", 0.2193, 0.4714, 0.1884], ["Hf", "1a", 0.2426, 0.21, 0.4716], ["Hf", "1a", 0.2614, 0.7278, 0.9696], ["Hf", "1a", 0.2842, 0.9717, 0.7633], ["Hf", "1a", 0.4716, 0.1842, 0.2251], ["Hf", "1a", 0.4976, 0.427, 0.9391], ["Hf", "1a", 0.5028, 0.9376, 0.4332], ["Hf", "1a", 0.5329, 0.755, 0.7152], ["Hf", "1a", 0.7135, 0.4679, 0.6879], ["Hf", "1a", 0.7543, 0.712, 0.4826], ["Hf", "1a", 0.7638, 0.2411, 0.983], ["Hf", "1a", 0.7929, 0.9817, 0.2628], ["Hf", "1a", 0.966, 0.6921, 0.2267], ["O", "1a", 0.2181, 0.737, 0.2147], ["O", "1a", 0.2675, 0.2728, 0.2509], ["O", "1a", 0.4764, 0.4942, 0.7071], ["O", "1a", 0.5198, 0.995, 0.7045], ["O", "1a", 0.7063, 0.6915, 0.2039], ["O", "1a", 0.7351, 0.9845, 0.0087], ["O", "1a", 0.7841, 0.9939, 0.5165], ["O", "1a", 0.9798, 0.4867, 0.7519], ["N", "1a", 0.0088, 0.2545, 0.4631], ["N", "1a", 0.023, 0.7732, 0.5079], ["N", "1a", 0.0232, 0.9498, 0.2317], ["N", "1a", 0.2067, 0.9504, 0.9643], ["N", "1a", 0.2442, 0.1803, 0.7019], ["N", "1a", 0.2885, 0.71, 0.7361], ["N", "1a", 0.2988, 0.4987, 0.9874], ["N", "1a", 0.4777, 0.6789, 0.4401], ["N", "1a", 0.4879, 0.1847, 0.4888], ["N", "1a", 0.5248, 0.9567, 0.2013], ["N", "1a", 0.5279, 0.2348, 0.0209], ["N", "1a", 0.7202, 0.4496, 0.4306], ["N", "1a", 0.7634, 0.4649, 0.9413], ["N", "1a", 0.7921, 0.7531, 0.7483], ["N", "1a", 0.9758, 0.2032, 0.9232], ["N", "1a", 0.9959, 0.4529, 0.2464]], "relaxed_in": "r²SCAN", "starting_structure": "a calculated one from the Materials Project"}, "values": {"band_gap_eV": 3.17, "gap_type": "indirect", "valence_top_at": "near k = (0.48, −0.47, 0.25)", "conduction_bottom_at": "Γ", "least_direct_gap_eV": 3.25, "least_direct_gap_at": "Γ", "band_gap_with_spin_orbit_eV": 3.16, "least_direct_gap_with_spin_orbit_eV": 3.25}, "ground_state": {"method": "r²SCAN", "program": "dft", "energy_above_hull_meV_per_atom": 0, "band_gap_eV": 2.43, "band_gap_with_spin_orbit_eV": 2.42, "magnetic_order": "none"}, "run_times": {"this_property": ["HSE06 single point with band energies (40 atoms, 3×3×3 k-mesh, bands at 8 k-points): 2.2 min on 32 vCPUs (AMD EPYC).", "HSE06 single point with band energies (40 atoms, 8 k-points, bands at 1 k-point): 55 s on 16 vCPUs (AMD EPYC).", "HSE06+SOC single point with band energies (40 atoms, 8 k-points, bands at 1 k-point): 5.4 min on 32 vCPUs (AMD EPYC).", "Together these used 4.3 vCPU-hours."]}}